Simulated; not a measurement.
{"title": "Diffusion of Be through hexagonal VN, by V vacancies", "series": ["Be in conducting nitrides, on a metal's site", "Guests in hexagonal VN, on the V site"], "method": "Plane-wave PAW DFT in our DFT code, in a neutral periodic cell of the ideal crystal, of fixed size, at 0 K, with no zero-point energy or spin–orbit coupling. The learned potential PET-OMat-S 1.0 proposed starting structures, and gives none of the values. r²SCAN relaxed them with quicker settings: a 2×2×2 k-mesh, a smearing of 0.2 eV, coarser grids, larger cores for a host's late metals, and plane waves that fade out around 390 eV. r²SCAN's energies are single points at those structures, on a 6×6×6 mesh (interpolated from a coarser one) with that cutoff at 510 eV and a search for lower electronic and magnetic states, and are extrapolated from a smearing of 0.1 eV to none. PBEsol, RPBE and optB86b-vdW gave single points on the coarse mesh, with spin only where r²SCAN has moments and with those structures stretched to each one's own lattice, and take r²SCAN's correction for the mesh.", "search": "The potential found 10 forms and tried 56 paths between them. r²SCAN then made 9 relaxations, screened the saddles that could matter by single points, and made 8 climbing-image elastic bands, from bent starts. No saddle's vibrations were calculated. The search allows one vacancy, within 4.8 Å of the guest, and at most one host atom on a wrong site, so it leaves out clusters of vacancies. This is diffusion through the perfect lattice, while in a real film grain boundaries are often much faster.", "definitions": "The migration barrier is the highest saddle of the lowest path found on which the guest can travel without end, over the defect's lowest form. The pair has to travel as a whole, so the vacancy must also get round the guest, or leave it and come back. A binding energy is positive where the two attract. The activation energies are the highest saddle over the lone guest on its site, with and without the cost of making the vacancy, and hold at low temperature while few guests are paired. But where a vacancy costs less than the binding energy, most guests on these sites are paired in equilibrium, so the one with equilibrium vacancies counts from the pair, and equals the migration barrier. Clusters aren't allowed for. A guest that prefers another sort of site has to pay that difference too. A removed host atom goes to a reservoir at either of two limits. Each is where the host meets that pure element (body-centred cubic V; N₂ gas) or, if that comes first, where the other element's vacancies cost nothing. Each method has its own limits, which are named as in r²SCAN. These are outer bounds, which ignore antisites, the host's other compounds and any that the guest would form. A relaxation volume is by how much the defect would swell the crystal at a fixed shape (which the bulk modulus also assumes), and directions are on the conventional cell's three axes.", "known_errors": "Against measurements, the main method's activation energies with equilibrium vacancies, taken at a pure element's chemical potential or midway between the two and not at these records' narrower limits, were 51% off on average (2.25 eV, and at worst 101% too high, for Mo in MoSi₂) for 10 cases in TiC, ZrC, NbC, NiAl, MoSi₂, TiSi₂, CoSi₂ and TiN, and 9 were too high. That misses our mark for the values. The other functionals erred alike. The cell's size and the search's limits explain a part. The rest, which wasn't tested, is probably that real samples are off stoichiometry, and diffuse by clusters of defects or along boundaries. So diffusion in a real film may be many decades faster. The barrier wasn't checked apart from the other terms. In tests, a final mesh 1.6 times as dense moved 9 barriers by 0.01 eV on average (0.4% of their size, and 0.03 eV at most), and 21 vacancies' formation energies by 0.03 eV on average (1.4% of their size, and 0.13 eV at most). Cells of twice the size moved 14 barriers by 0.09 eV on average (3.0% of their size, and 0.39 eV at most), and 12 vacancies' formation energies by 0.07 eV on average (2.3% of their size, and 0.29 eV at most). VASP in our DFT code's place moved 7 barriers by 0.01 eV on average (0.3% of their size, and 0.02 eV at most), and 4 vacancies' formation energies by 0.01 eV on average (0.3% of their size, and 0.02 eV at most). The search can miss a lower path or form. Of 53 routes that a test searched again, twice as hard and with other potentials, 4 ended with a saddle or a resting form over 0.1 eV lower, and 2 with one that much higher, by up to 23% of the barrier. Binding energies are less sure in proportion. The denser mesh moved 7 of them by 0.03 eV on average (9% of their size, and 0.06 eV at most), and the larger cells moved 10 by 0.04 eV (10%, and 0.14 eV at most).", "doubts": ["Some of these results are doubtful; see the notes after them."], "host": {"name": "hexagonal VN", "structure": "WC type", "space_group": "P-6m2 (187)", "r²SCAN lattice constants, Å": [2.728, 2.728, 2.633], "r²SCAN bulk modulus, GPa": 359, "supercell": "128 sites, at least 10.53 Å from their images", "formation energy, eV per atom": {"r²SCAN": -1.35, "PBEsol": -1.38, "RPBE": -0.97, "optB86b-vdW": -1.37}, "r²SCAN mean Bader charges, e": {"V": 1.49, "N": -1.49}, "r²SCAN chemical potentials, in eV from the pure elements'": {"V-rich": {"V": 0.0, "N": -2.71}, "N-rich": {"V": -2.71, "N": 0.0}}}, "values": {"migration barrier, eV": {"r²SCAN": 2.78, "PBEsol": 2.63, "RPBE": 2.5, "optB86b-vdW": 2.67}, "vacancy's formation energy, eV": {"against pure V": {"r²SCAN": 4.66, "PBEsol": 4.79, "RPBE": 4.03, "optB86b-vdW": 4.69}, "V-rich": {"r²SCAN": 4.66, "PBEsol": 4.79, "RPBE": 4.03, "optB86b-vdW": 4.69}, "N-rich": {"r²SCAN": 1.95, "PBEsol": 2.03, "RPBE": 2.08, "optB86b-vdW": 1.96}}, "activation energy with equilibrium vacancies, eV": {"V-rich": {"r²SCAN": 6.1, "PBEsol": 6.37, "RPBE": 5.36, "optB86b-vdW": 6.2}, "N-rich": {"r²SCAN": 3.39, "PBEsol": 3.62, "RPBE": 3.41, "optB86b-vdW": 3.46}}, "binding energy of the lowest pair, eV": {"r²SCAN": 1.34, "PBEsol": 1.05, "RPBE": 1.17, "optB86b-vdW": 1.17}, "activation energy at a fixed concentration of vacancies, eV": {"r²SCAN": 1.44, "PBEsol": 1.58, "RPBE": 1.33, "optB86b-vdW": 1.5}, "r²SCAN binding energy of a pair 4.72 Å apart, partly with the quicker settings, eV": -0.03, "the path's highest hop that moves the guest": {"in which": "an atom of V moves 1.62 Å and the guest moves 1.13 Å", "its top over the lowest pair, eV": {"r²SCAN": 2.56, "PBEsol": 2.27, "RPBE": 2.29, "optB86b-vdW": 2.37}}, "directions": "That barrier is for travel within the (0 0 1) plane or any equivalent. A vacancy that goes further than 4.8 Å from the guest wasn't tried, and might open more directions at that barrier.", "migration barrier in all three dimensions (an upper bound), eV": {"r²SCAN": 3.38, "PBEsol": 3.1, "RPBE": 2.89, "optB86b-vdW": 3.17}, "agreement": "r²SCAN, PBEsol, RPBE and optB86b-vdW put the migration barrier from 2.50 to 2.78 eV, a spread of 10% of r²SCAN's value."}, "rates": {"about": "Each is log₁₀ of a rate in s⁻¹, as ν exp(−E/kT) with that functional's energy. ν is 4.9 THz, the frequency in a sine-shaped well of the limiting hop's r²SCAN height, length and mass. That leaves out the entropy and the number of equivalent hops, which can add two or more decades, and an error of 0.1 eV is 0.75 decades at 400 °C.", "one pair's passages over the highest saddle": {"100 °C": {"r²SCAN": -24.9, "PBEsol": -22.8, "RPBE": -21.1, "optB86b-vdW": -23.4}, "400 °C": {"r²SCAN": -8.1, "PBEsol": -7.0, "RPBE": -6.0, "optB86b-vdW": -7.3}, "800 °C": {"r²SCAN": -0.4, "PBEsol": 0.3, "RPBE": 1.0, "optB86b-vdW": 0.1}}}, "the lowest form, in r²SCAN": {"form": "The guest lies off the sites, 1.32 Å from the nearest. Empty sites: V (1.3 Å from the guest), V (1.3 Å from the guest).", "guest's nearest atoms' distances, Å": {"N": [1.64, 1.64, 1.64]}, "guest's Bader charge, e": 1.72, "guest's Bader volume, Å³": 1.7, "guest's moment, μB": 0.04, "relaxation volume, Å³": -0.9, "atoms around the guest (x y z from it, Å)": "N 0.00 1.64 0.00; N -1.42 -0.82 0.00; N 1.42 -0.82 0.00; V 2.72 -0.03 1.32; V 1.33 2.37 1.32; V 1.39 -2.34 1.32; V -1.39 -2.34 1.32; V -1.33 2.37 1.32; V -2.72 -0.03 1.32; V 1.33 2.37 -1.32; V -1.39 -2.34 -1.32; V 2.72 -0.03 -1.33; V -1.33 2.37 -1.33; V 1.38 -2.34 -1.33; V -2.72 -0.03 -1.33; N 2.70 1.56 0.00; N 0.00 -3.12 0.00; N -2.70 1.56 0.00; N 1.43 -0.83 2.69; N 0.00 1.65 2.70; N -1.43 -0.83 2.70; N 1.43 -0.83 -2.70"}, "the highest saddle, in r²SCAN": {"on a hop in which": "an atom of V moves 2.71 Å", "that atom's nearest atoms' distances, Å": {"N": [1.8, 1.8, 2.3, 2.3, 2.3, 2.3], "V": [2.26]}, "guest's nearest atoms' distances, Å": {"N": [1.91, 1.91, 1.92, 1.92, 2.47, 2.47], "V": [2.37, 2.37]}, "guest's moment, μB": 0.0, "relaxation volume, Å³": -0.8, "atoms around the guest (x y z from it, Å)": "N 0.38 1.35 1.30; N -0.98 -1.00 1.30; N 0.38 1.35 -1.31; N -0.98 -1.00 -1.31; V -0.99 2.15 0.00; V -2.36 -0.22 0.00; N 1.74 -1.00 1.43; N 1.74 -1.00 -1.44; V 0.40 -0.23 2.59; V 0.40 -0.23 -2.60; V 1.77 2.12 0.00; V -0.95 -2.60 0.00; N -2.35 1.35 1.31; N -2.35 1.35 -1.32; V 2.67 -1.54 0.00"}, "path": {"about": "Energies here are r²SCAN's with the quicker settings, over form A, which is the lowest with the final ones. These hops can be repeated without end, and each round advances the guest by 2.36 Å along [2 1 0] on average.", "forms": {"A": {"energy, eV": 0.0, "form": "The guest lies off the sites, 1.32 Å from the nearest. Empty sites: V (1.3 Å from the guest), V (1.3 Å from the guest)."}, "B": {"energy, eV": 0.83, "form": "The guest is on a site of V, 0.51 Å from its centre. Empty site: V (2.2 Å from the guest)."}, "C": {"energy, eV": 2.39, "form": "The guest is on a site of V, 0.62 Å from its centre. Empty or shared sites: V (3.0 Å from the guest), V (3.3 Å from the guest). An atom of V (2.3 Å from the guest) lies off the sites, 1.95 Å from an atom of N."}}, "hops": [{"from": "B", "to": "B", "in which": "an atom of V moves 2.71 Å", "top, eV": 2.71}, {"from": "B", "to": "C", "in which": "an atom of V moves 1.39 Å", "top, eV": 2.63}, {"from": "C", "to": "B", "in which": "an atom of V moves 1.62 Å and the guest moves 1.13 Å", "top, eV": 2.63}, {"from": "B", "to": "B", "in which": "the guest moves 1.76 Å", "top, eV": 0.95}]}, "notes_on_the_results": {"doubts": ["The final run for the lowest pair fell 0.16 eV into another electronic or magnetic state, and the atoms weren't relaxed again.", "The final run for another saddle fell 0.15 eV into another electronic or magnetic state, and the atoms weren't relaxed again.", "The final run for the lone guest fell 0.15 eV into another electronic or magnetic state, and the atoms weren't relaxed again."]}, "run_times": ["r²SCAN relaxation of the perfect supercell, in our DFT code (128 atoms): 50 s on 16 vCPUs (AMD EPYC).", "r²SCAN single points at the full cutoff, on the fine mesh with a search for lower electronic states, and on the coarse mesh, in our DFT code, 2 runs (127 to 128 atoms): 379 to 614 s each on 32 vCPUs (AMD EPYC).", "single points in PBEsol, RPBE, optB86b-vdW, in our DFT code, 2 runs (127 to 128 atoms): 97 to 128 s each on 8 vCPUs (AMD EPYC).", "relaxations of a reference crystal or molecule in each functional, in our DFT code, 8 runs (1 to 2 atoms): 6 to 26 s each on 8 vCPUs (AMD EPYC).", "a search for forms and paths with the learned potential PET-OMat-S 1.0, which only proposes structures (127 atoms): 820 s on 8 vCPUs (AMD EPYC).", "a stretch of the search for the lowest path, which is many r²SCAN relaxations and elastic bands, in our DFT code (127 atoms): 179 s on one H100.", "r²SCAN single points at the full cutoff, on the fine mesh with a search for lower electronic states, and on the coarse mesh, in our DFT code, 5 runs (127 to 128 atoms): 56 to 82 s each on one H100.", "single points in PBEsol, RPBE, optB86b-vdW, in our DFT code, 2 runs (127 to 128 atoms): 36 to 116 s each on one H100.", "a search for single sites' forms with the learned potential PET-OMat-S 1.0, which only proposes structures, 2 runs (127 to 128 atoms): 61 to 734 s each on 4 vCPUs (AMD EPYC, Intel Xeon).", "r²SCAN relaxations of one site, in our DFT code, 2 runs (127 to 128 atoms): 66 to 130 s each on 8 vCPUs (AMD EPYC, AMD EPYC 9755)."]}